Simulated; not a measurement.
{"formula": "Sc5CoBi2", "space_group": "Pbam", "property": "a calculation that gave no result", "of": {"calculation": "magnetocrystalline anisotropy", "settings": {"functional": "r2SCAN", "self-consistent": false}}, "method": {"name": "magnetocrystalline anisotropy, for the crystal as relaxed in r²SCAN", "program": "dft"}, "notes": ["The remaining notes are on the crystal's structure and ground state.", "r²SCAN puts the magnetic metals Cr, Fe and Co too low in energy beside many of their compounds, so one that has been made can seem unstable, most of all where that element is among its competing phases."], "caution": "The crystal's structure or ground state is in some doubt; see the notes after the results.", "structure": {"cell": {"a": 7.446, "b": 11.555, "c": 4.264}, "sites": [["Sc", "2a", 0, 0, 0], ["Sc", "4g", 0.1303, 0.3167, 0], ["Sc", "4h", 0.1767, 0.5582, 0.5], ["Co", "2c", 0, 0.5, 0], ["Bi", "4h", 0.0669, 0.825, 0.5]], "relaxed_in": "r²SCAN", "starting_structure": "a calculated one from the Alexandria database"}, "ground_state": {"method": "r²SCAN", "program": "dft", "energy_above_hull_meV_per_atom": 30, "magnetic_order": "ferromagnetic", "kind_of_order_is_decided_in_this_method": false}, "notes_on_the_results": {"notes": ["The anisotropy is not settled, since the spins' response to spin–orbit coupling could not be solved.", "The remaining notes are on the crystal's structure and ground state.", "DFT often gives a metal weak moments that the real one lacks, so this one's may not be real."]}, "run_times": {"this_calculation": ["r²SCAN single point with force-theorem magnetic anisotropy, stopped by an error (16 atoms, 162 k-points, spin-polarised): 3.1 min on 16 vCPUs (AMD EPYC)."]}}